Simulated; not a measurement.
{"formula": "V4CH3", "space_group": "R-3m", "property": "electric field gradients and quadrupole couplings", "method": {"name": "r²SCAN", "program": "dft", "known_error": "In our tests on 74 crystals, none a known magnet or with a U, 83 quadrupole couplings lay typically 10% from the measured ones, but small ones can be far off, and in four salts with nearly degenerate d orbitals Fe's Mössbauer splittings were mostly 1.6 to 3 times too large."}, "notes": ["The gradients are for atoms at rest. Vzz is the tensor's principal value of largest size. A coupling is the size of eQVzz/h, for the isotope's tabulated quadrupole moment Q (Stone, IAEA, INDC(NDS)-0833, 2021). A site's number counts its element's sites in the structure's order.", "The gradients are those of the magnetic state, whose order, uneven filling of the orbitals or slight distortion can give a site a gradient or an asymmetry that the structure's symmetry forbids. Where it makes a site's atoms differ, the largest is given. An NQR line leaves out the hyperfine field of that order, which would split it.", "Our tests had no ²H. Where water or a CH₃, NH₃ or NH₄ group turns, a measured coupling is an average, and can be far smaller."], "caution": "Some of these results are doubtful; see the notes after them.", "values": {"sites": {"V1": {"Vzz_1e21_V_per_m2": -1.06, "asymmetry": 0.0, "Vzz_axis": "along c", "isotope": "51V", "quadrupole_coupling_size_MHz": 1.33, "highest_NQR_line_MHz": 0.285}, "V2": {"Vzz_1e21_V_per_m2": -1.18, "asymmetry": 0.0, "Vzz_axis": "along c", "isotope": "51V", "quadrupole_coupling_size_MHz": 1.49, "highest_NQR_line_MHz": 0.319}, "C": {"Vzz_1e21_V_per_m2": 0.38, "asymmetry": 0.0}, "H1": {"Vzz_1e21_V_per_m2": -0.03}, "H2": {"Vzz_1e21_V_per_m2": 0.02}}}, "structure": {"cell": {"a": 2.86, "c": 27.151}, "sites": [["V", "6c", 0, 0, 0.1265], ["V", "6c", 0, 0, 0.3748], ["C", "3a", 0, 0, 0], ["H", "3b", 0, 0, 0.5], ["H", "6c", 0, 0, 0.247]], "relaxed_in": "r²SCAN", "starting_structure": "a calculated one, made by putting other elements into a structure from the Materials Project or the Crystallography Open Database and relaxing it with the learned potential PET-OMat"}, "ground_state": {"method": "r²SCAN", "program": "dft", "energy_above_hull_meV_per_atom": 67, "magnetic_order": "ferromagnetic", "kind_of_order_is_decided_in_this_method": false}, "notes_on_the_results": {"notes": ["By Löwdin's projections, V1's d orbitals hold 4.05 electrons, and dxy + dx²−y² − (dxz + dyz)/2 − dz² is −0.05, with z along the axis of Vzz; V2's d orbitals hold 3.96 electrons, and dxy + dx²−y² − (dxz + dyz)/2 − dz² is −0.08, with z along the axis of Vzz. These counts move charge from anions to cations, so they compare only between sites with like neighbours, and to about 0.03 electron. A positive imbalance makes Vzz more positive, but uneven p orbitals, which aren't counted, often outweigh it.", "At C, H1 and H2, a coarser mesh of k-points may change the gradient by up to a quarter, or by 0.04 × 10²¹ V/m² where it is small.", "At H1 the asymmetry comes out as 0.00, and 2H's coupling and highest NQR line as 0.0022 and 0.0017 MHz. Only Vzz is given as a value, and it shows only that the gradient is near zero, since in a metal so small a one may be mostly the k-mesh's noise.", "At H2 the asymmetry comes out as 0.00, and 2H's coupling and highest NQR line as 0.0015 and 0.0011 MHz. Only Vzz is given as a value, and it shows only that the gradient is near zero, since in a metal so small a one may be mostly the k-mesh's noise.", "The remaining notes are on the crystal's structure and ground state.", "Another structure of this formula, one from Alexandria in space group P2/c, lies 8 meV per atom below the crystal.", "The magnetic order is undecided, since the lowest states are too close to rank with confidence. DFT often gives a metal weak moments that the real one lacks, so this one's may not be real."]}, "run_times": {"this_property": ["r²SCAN single point with electric field gradients, 2 runs (8 atoms, spin-polarised): 21 s (3,456 k-points) and 42 s (6,272 k-points) on 16 vCPUs (Intel Xeon).", "r²SCAN single point (8 atoms, 1,568 k-points, spin-polarised): 62 s on 4 vCPUs (Intel Xeon).", "Together these used 21 vCPU-minutes."]}}